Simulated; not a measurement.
{"formula": "Ni3PdPt3", "space_group": "R-3", "property": "plasma frequency and Fermi velocity", "method": {"name": "r²SCAN", "program": "The DFT code and BoltzTraP2 26.3.1", "known_error": "In our tests on 28 metals, its plasma frequencies missed the measured ones by 13% in the median and were mostly too high, most of all in the magnets Fe and FeSn, at 1.7 and 2.6 times the measured."}, "notes": ["BoltzTraP2 interpolated the bands from 4586 irreducible k-points. The sums over the Fermi surface are at 300 K, without spin–orbit coupling. The plasma frequency is Drude's, unscreened. All electrons are taken to have one mean free path λ, which isn't calculated. Correlations that make electrons heavier are left out.", "These are the figures of the magnetic order that is given, and can change much with that order.", "The remaining notes are on the crystal's structure and ground state.", "r²SCAN can give a metal moments that are too large, or that the real one lacks, and can choose the wrong order."], "structure": {"cell": {"a": 7.084, "c": 13.008}, "sites": [["Ni", "18f", 0.0427, 0.2301, 0.4199], ["Pd", "6c", 0, 0, 0.2568], ["Pt", "18f", 0.035, 0.2449, 0.9167]], "relaxed_in": "r²SCAN", "starting_structure": "a calculated one from the Alexandria database"}, "values": {"plasma_frequency_eV": 4.15, "rms_fermi_velocity_1e5_m_per_s": 3.03, "resistivity_times_mean_free_path_1e-16_ohm_m2": 11.8, "lowest_plasma_frequency_eV": 4.03, "highest_plasma_frequency_eV": 4.4, "resistivity_times_mean_free_path_along_best_axis_1e-16_ohm_m2": 10.3, "resistivity_times_mean_free_path_along_worst_axis_1e-16_ohm_m2": 12.7, "spin_polarisation_of_current_percent": 48}, "ground_state": {"method": "r²SCAN", "program": "dft", "energy_above_hull_meV_per_atom": 54, "magnetic_order": "ferromagnetic"}, "notes_on_the_results": {"notes": ["The plasma frequency is 4.03 eV in the ab plane and 4.40 along c, with a root mean square of 4.15.", "The resistivity times λ is 12.7 × 10⁻¹⁶ Ω m² in the ab plane and 10.3 along c, with a harmonic mean of 11.8.", "The mean plasma frequency is 3.58 eV for the majority spin and 2.11 eV for the minority spin, which add in squares. In these sums the two spins have 0.15 and 0.82 states per eV and atom, with root-mean-square velocities of 6.60 and 1.68 × 10⁵ m/s. With one relaxation time, the current's spin polarisation is 48%, in favour of the majority spin."]}, "run_times": {"this_property": ["r²SCAN single point with band energies, 35 runs (14 atoms, 484 k-points, spin-polarised): from 42 s to 2.6 min (both of those: bands at 287 k-points) on 16 vCPUs, summing to 50 min.", "BoltzTraP2, band interpolation and Boltzmann transport, 4 runs (14 atoms, 24 bands): from 13 s (86 irreducible k-points) to 44 s (1,784 irreducible k-points) on 4 vCPUs (AMD EPYC), summing to 98 s.", "BoltzTraP2, band interpolation and Boltzmann transport (14 atoms, 24 bands, 4,586 irreducible k-points): 71 s on 32 vCPUs (AMD EPYC).", "Together these used 14 vCPU-hours."]}}